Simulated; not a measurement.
{"material": "amorphous Zn₀.₆Al₀.₄O₁.₂ on Si₃Ge", "family": "amorphous insulators on silicon, germanium and other cubic channels", "design": {"channel": "Si3Ge", "host": "Zn", "guest": "Al", "share": 0.4, "nitrogen": 0}, "what": "one periodic stack of amorphous Zn₀.₆Al₀.₄O₁.₂ and Si₃Ge(001), with two interfaces", "formula": "Al28Zn42Ge24O100Si64", "method": "A stack is periodic, with two abrupt interfaces on Si₃Ge(001), and has no native oxide, interlayer, hydrogen or fixed charge. The insulator has just enough extra anions to take the electrons of the faces' cut bonds. The channel is an unstrained, ordered cell of eight atoms, and not a random alloy. The insulator was melted and quenched between the faces by the learned potential PET-MAD, with every mass set to 25 u, under restraints that keep the channel whole, its back bonds free of anions, the anions apart and the film unpolarised. Then r²SCAN relaxed it for up to about eight steps at one k-point, with the channel's inner planes held, and lined up the two sides by the potentials at their atoms. The insulator's edges are medians over 6 cells of the glass alone, which PET-MAD quenched and r²SCAN relaxed. They are from PBE0 with 1/ε∞ of exact exchange, in one snapshot of PET-MAD's zero-point and 300 K vibrations. The channel's edges are HSE06's at r²SCAN's lattice, with the valence edge raised as spin–orbit coupling raises r²SCAN's. The code is our DFT code, but for the channel's lattice and spin–orbit shift and the glass's ε∞, which are VASP's.", "check_against_measurements": {"summary": "This method failed its check, against internal photoemission from one group on 12 channels and photoemission from seven groups on silicon. Between channels, a change in the insulator's conduction edge over the channel's valence edge was 0.68 eV off (root mean square), where 0.5 was allowed and predicting no change gives 0.70. A change of insulator was 0.69 eV off for electrons, against 0.64, and 0.87 for holes, against 0.92. Without silica, both were about twice as far off as predicting no change. Against internal photoemission, the conduction edges of insulators other than silica lay 0.5 eV too low on silicon, on average, and 0.5 eV too high on germanium. Barriers for holes were 0.7 eV too high on average, and Al₂O₃'s and HfO₂'s on silicon 0.9 to 2.3 eV too high. Nine of the alloy channels weren't compared, SiGe among them. The channel's gap, which the barrier for electrons subtracts, is unchecked, as are the density, the permittivity and the bonds.", "properties": {}}, "caveats": ["The potential feels no long-range field, and it sets where the ions near the interface end up, and so the interface's dipole. Melting eight pairs again in r²SCAN moved their mean barriers by up to 0.7 eV, and the standard errors leave that out.", "A stack has a gap if r²SCAN gives it over 0.3 eV at its one k-point. The others are averaged in, and the mean is unsound if they are the majority.", "By our own rule, a cell is partly crystallised if its cations' strongest Bragg peak is over half a perfect crystal's. Glassy ones have 0.15 to 0.4 of it, and some lie between.", "The hybrid's gaps of these glasses can miss those of real films by about 2 eV either way. Silica's is 9.9 eV against a measured 8.9 (Afanas'ev and Stesmans, 2000)."], "this_stack": {"electron_barrier_ev": -0.251, "hole_barrier_ev": 4.076, "r2scan_gap_at_one_k_point_ev": 0.179}, "mean_of_all_stacks": {"electron_barrier_ev": -0.019, "hole_barrier_ev": 3.842, "percent_with_a_gap": 50.0}, "partly_crystallised": false, "strongest_bragg_peak_of_the_cations": 0.18, "mean_atom_of_the_channel_faces": {"bonds_to_insulator_anions": 2.188, "bonds_to_insulator_cations": 0.0, "bonds_along_the_face": 0.0, "share_with_under_four_bonds": 0.0}, "largest_force_left_ev_angstrom": 0.109, "quench_ps": 14.7, "structure_from_learned_potential": {"lattice_angstrom": [[10.99, 0.0, 0.0], [0.0, 10.99, 0.0], [0.0, 0.0, 34.242]], "sites_fractional": [["Si", 0.988, 0.9744, 0.4012], ["Si", 0.2685, 0.2717, 0.4047], ["Si", 0.972, 0.4939, 0.4034], ["Si", 0.2771, 0.766, 0.4041], ["Si", 0.4751, 0.9773, 0.3959], ["Si", 0.7962, 0.2596, 0.4145], ["Si", 0.4967, 0.4683, 0.4113], ["Si", 0.7731, 0.7754, 0.3957], ["Ge", 0.1258, 0.3845, 0.3656], ["Si", 0.3707, 0.1307, 0.3614], ["Ge", 0.1303, 0.8651, 0.3627], ["Si", 0.3849, 0.6163, 0.3678], ["Ge", 0.6356, 0.3629, 0.3656], ["Si", 0.8837, 0.1296, 0.3639], ["Ge", 0.622, 0.8737, 0.358], ["Si", 0.8739, 0.6251, 0.3592], ["Si", 0.0045, 0.2532, 0.3226], ["Ge", 0.2477, 0.0005, 0.3213], ["Si", 0.0018, 0.7482, 0.3208], ["Ge", 0.254, 0.5052, 0.323], ["Si", 0.5021, 0.2515, 0.3221], ["Ge", 0.7545, 0.0079, 0.3212], ["Si", 0.4971, 0.7406, 0.3217], ["Ge", 0.7445, 0.4974, 0.3213], ["Si", 0.1236, 0.1264, 0.2808], ["Si", 0.3764, 0.3736, 0.2808], ["Si", 0.1236, 0.6264, 0.2808], ["Si", 0.3764, 0.8736, 0.2808], ["Si", 0.6236, 0.1264, 0.2808], ["Si", 0.8764, 0.3736, 0.2808], ["Si", 0.6236, 0.6264, 0.2808], ["Si", 0.8764, 0.8736, 0.2808], ["Si", 0.9986, 0.0014, 0.2416], ["Si", 0.2514, 0.2486, 0.2416], ["Si", 0.9986, 0.5014, 0.2416], ["Si", 0.2514, 0.7486, 0.2416], ["Si", 0.4986, 0.0014, 0.2416], ["Si", 0.7514, 0.2486, 0.2416], ["Si", 0.4986, 0.5014, 0.2416], ["Si", 0.7514, 0.7486, 0.2416], ["Ge", 0.1236, 0.3736, 0.2015], ["Si", 0.3764, 0.1264, 0.2015], ["Ge", 0.1236, 0.8736, 0.2015], ["Si", 0.3764, 0.6264, 0.2015], ["Ge", 0.6236, 0.3736, 0.2015], ["Si", 0.8764, 0.1264, 0.2015], ["Ge", 0.6236, 0.8736, 0.2015], ["Si", 0.8764, 0.6264, 0.2015], ["Si", 0.9986, 0.2486, 0.1605], ["Ge", 0.2514, 0.0014, 0.1605], ["Si", 0.9986, 0.7486, 0.1605], ["Ge", 0.2514, 0.5014, 0.1605], ["Si", 0.4986, 0.2486, 0.1605], ["Ge", 0.7514, 0.0014, 0.1605], ["Si", 0.4986, 0.7486, 0.1605], ["Ge", 0.7514, 0.5014, 0.1605], ["Si", 0.1236, 0.1264, 0.1204], ["Si", 0.3764, 0.3736, 0.1204], ["Si", 0.1236, 0.6264, 0.1204], ["Si", 0.3764, 0.8736, 0.1204], ["Si", 0.6236, 0.1264, 0.1204], ["Si", 0.8764, 0.3736, 0.1204], ["Si", 0.6236, 0.6264, 0.1204], ["Si", 0.8764, 0.8736, 0.1204], ["Si", 0.0034, 0.0017, 0.0786], ["Si", 0.2521, 0.2497, 0.0791], ["Si", 0.9994, 0.5007, 0.0826], ["Si", 0.2551, 0.7502, 0.0793], ["Si", 0.5011, 0.0016, 0.0802], ["Si", 0.7592, 0.2429, 0.0818], ["Si", 0.4941, 0.5079, 0.0805], ["Si", 0.7471, 0.755, 0.0802], ["Ge", 0.1205, 0.3788, 0.0403], ["Si", 0.3896, 0.1364, 0.0391], ["Ge", 0.1322, 0.8768, 0.0374], ["Si", 0.3852, 0.6401, 0.0359], ["Ge", 0.62, 0.3663, 0.048], ["Si", 0.888, 0.1315, 0.037], ["Ge", 0.6118, 0.8683, 0.0365], ["Si", 0.8794, 0.6286, 0.0443], ["Si", 0.9864, 0.2815, 0.9955], ["Ge", 0.2951, 0.9818, 0.9971], ["Si", 0.0041, 0.742, 0.0022], ["Ge", 0.215, 0.5384, 0.0001], ["Si", 0.5121, 0.2608, 0.995], ["Ge", 0.7245, 0.0358, 0.0001], ["Si", 0.4903, 0.7561, 0.9803], ["Ge", 0.7663, 0.4746, 0.0081], ["Zn", 0.4381, 0.6735, 0.619], ["Al", 0.33, 0.7246, 0.7028], ["O", 0.1433, 0.2532, 0.588], ["Zn", 0.0718, 0.1443, 0.6368], ["O", 0.5693, 0.4762, 0.7392], ["Zn", 0.3923, 0.9171, 0.8399], ["O", 0.3211, 0.8814, 0.69], ["Al", 0.802, 0.7141, 0.8768], ["O", 0.677, 0.6179, 0.8834], ["Al", 0.4948, 0.3418, 0.726], ["Zn", 0.2129, 0.2419, 0.7531], ["O", 0.4825, 0.4663, 0.8978], ["Zn", 0.0133, 0.67, 0.5967], ["Zn", 0.1891, 0.8491, 0.5717], ["Zn", 0.3316, 0.179, 0.6042], ["O", 0.8562, 0.3839, 0.8294], ["Al", 0.3217, 0.9406, 0.6416], ["O", 0.3792, 0.557, 0.8267], ["Al", 0.5534, 0.6159, 0.7145], ["Zn", 0.7852, 0.5018, 0.5574], ["O", 0.5855, 0.23, 0.7503], ["Al", 0.7169, 0.1608, 0.4846], ["O", 0.4946, 0.0799, 0.8887], ["O", 0.6703, 0.2723, 0.4445], ["O", 0.4129, 0.6799, 0.7459], ["Al", 0.2265, 0.5759, 0.5461], ["O", 0.1899, 0.5827, 0.7794], ["O", 0.4497, 0.0419, 0.6337], ["O", 0.6581, 0.738, 0.7237], ["Zn", 0.745, 0.7596, 0.6066], ["Zn", 0.8841, 0.9185, 0.9271], ["O", 0.033, 0.9582, 0.8], ["O", 0.4583, 0.6742, 0.6754], ["O", 0.0434, 0.0045, 0.4447], ["Al", 0.9067, 0.2476, 0.5434], ["Al", 0.481, 0.4457, 0.8462], ["Al", 0.4732, 0.1518, 0.5421], ["O", 0.1459, 0.528, 0.5038], ["Al", 0.0624, 0.3954, 0.5959], ["O", 0.3139, 0.1238, 0.5451], ["O", 0.4013, 0.8744, 0.9761], ["O", 0.773, 0.8917, 0.5705], ["Zn", 0.0346, 0.6776, 0.7175], ["Al", 0.3707, 0.133, 0.9203], ["O", 0.3442, 0.3521, 0.7382], ["O", 0.7852, 0.576, 0.7709], ["Al", 0.6088, 0.4191, 0.6464], ["O", 0.5371, 0.0149, 0.8098], ["O", 0.0987, 0.6438, 0.9816], ["O", 0.5607, 0.0203, 0.5608], ["O", 0.8795, 0.6321, 0.8408], ["O", 0.2666, 0.0465, 0.9493], ["O", 0.7372, 0.021, 0.9453], ["O", 0.9332, 0.5497, 0.6961], ["O", 0.9243, 0.7925, 0.741], ["Zn", 0.9949, 0.5761, 0.8851], ["Zn", 0.8386, 0.5119, 0.6472], ["Zn", 0.1626, 0.3618, 0.9196], ["Zn", 0.7558, 0.468, 0.7262], ["Zn", 0.9354, 0.964, 0.578], ["O", 0.9419, 0.397, 0.5601], ["Al", 0.6645, 0.9218, 0.5344], ["Zn", 0.6357, 0.3205, 0.7932], ["O", 0.2425, 0.0607, 0.7567], ["O", 0.9432, 0.1846, 0.8598], ["O", 0.7729, 0.2679, 0.5181], ["Zn", 0.6119, 0.922, 0.912], ["Zn", 0.6392, 0.0619, 0.7617], ["O", 0.1956, 0.6426, 0.701], ["Al", 0.135, 0.6814, 0.4845], ["O", 0.1982, 0.2223, 0.442], ["O", 0.6128, 0.8436, 0.6309], ["Zn", 0.6376, 0.8885, 0.4594], ["Al", 0.5384, 0.144, 0.8426], ["O", 0.8885, 0.147, 0.5833], ["O", 0.8389, 0.617, 0.5998], ["O", 0.7287, 0.0027, 0.4951], ["Al", 0.8065, 0.1985, 0.6263], ["O", 0.6291, 0.4603, 0.8253], ["O", 0.0026, 0.5678, 0.4432], ["O", 0.8588, 0.1742, 0.45], ["O", 0.2199, 0.0628, 0.632], ["O", 0.6747, 0.5345, 0.6759], ["O", 0.8233, 0.5288, 0.4998], ["O", 0.0925, 0.996, 0.5437], ["O", 0.7412, 0.3494, 0.6252], ["Zn", 0.9876, 0.4679, 0.4997], ["Al", 0.3244, 0.6662, 0.7894], ["O", 0.852, 0.3288, 0.7138], ["Zn", 0.2086, 0.4766, 0.8233], ["Zn", 0.2228, 0.4847, 0.7314], ["Zn", 0.3763, 0.0001, 0.7296], ["O", 0.4868, 0.4027, 0.981], ["Al", 0.781, 0.7273, 0.7565], ["O", 0.8748, 0.3872, 0.4175], ["Al", 0.4891, 0.4391, 0.5674], ["Zn", 0.0351, 0.9284, 0.4948], ["O", 0.5154, 0.8318, 0.8679], ["O", 0.9033, 0.6856, 0.9152], ["O", 0.9196, 0.146, 0.6605], ["Al", 0.5899, 0.994, 0.6113], ["Zn", 0.0239, 0.323, 0.8351], ["O", 0.5972, 0.7961, 0.5095], ["Zn", 0.2797, 0.2081, 0.8414], ["O", 0.21, 0.7296, 0.5306], ["O", 0.9022, 0.8212, 0.9773], ["Zn", 0.8631, 0.6733, 0.4686], ["O", 0.5444, 0.0046, 0.7137], ["O", 0.6141, 0.4859, 0.5365], ["O", 0.4391, 0.6491, 0.9483], ["O", 0.1114, 0.3473, 0.7199], ["O", 0.7095, 0.5433, 0.9643], ["Al", 0.9869, 0.3956, 0.6942], ["O", 0.6882, 0.1877, 0.8322], ["O", 0.06, 0.2487, 0.9551], ["O", 0.5498, 0.5146, 0.454], ["O", 0.4675, 0.2782, 0.576], ["O", 0.8753, 0.8785, 0.4069], ["Al", 0.9005, 0.9226, 0.772], ["O", 0.1044, 0.4526, 0.8727], ["O", 0.8189, 0.0449, 0.7511], ["O", 0.7706, 0.8436, 0.7931], ["O", 0.5203, 0.5074, 0.6131], ["O", 0.3998, 0.3441, 0.422], ["O", 0.7646, 0.8709, 0.8794], ["O", 0.7301, 0.3045, 0.9023], ["Zn", 0.0066, 0.0249, 0.8523], ["Zn", 0.038, 0.18, 0.4584], ["Zn", 0.4965, 0.2049, 0.446], ["O", 0.0336, 0.8358, 0.6011], ["O", 0.5478, 0.1813, 0.4988], ["O", 0.6133, 0.7892, 0.9521], ["O", 0.6505, 0.1872, 0.9908], ["Al", 0.7817, 0.5228, 0.8195], ["Al", 0.418, 0.4879, 0.9446], ["Zn", 0.5213, 0.6821, 0.8975], ["Zn", 0.6506, 0.1821, 0.9316], ["O", 0.8803, 0.3785, 0.9847], ["O", 0.2585, 0.4713, 0.9524], ["Zn", 0.6879, 0.4129, 0.486], ["O", 0.2558, 0.0323, 0.8383], ["O", 0.2868, 0.8238, 0.7997], ["O", 0.2252, 0.721, 0.4451], ["O", 0.3736, 0.5297, 0.5497], ["Zn", 0.8645, 0.1593, 0.7141], ["Zn", 0.5541, 0.139, 0.6744], ["Zn", 0.6532, 0.8883, 0.8319], ["O", 0.1755, 0.3033, 0.8082], ["O", 0.7228, 0.74, 0.4397], ["Zn", 0.6778, 0.4666, 0.9137], ["O", 0.0281, 0.9737, 0.9039], ["Zn", 0.7768, 0.7028, 0.9584], ["Zn", 0.1104, 0.1023, 0.9276], ["O", 0.4715, 0.201, 0.9517], ["O", 0.4512, 0.2822, 0.8363], ["O", 0.0407, 0.2158, 0.5152], ["O", 0.6829, 0.1, 0.6354], ["Zn", 0.5612, 0.6274, 0.5018], ["Al", 0.8028, 0.2605, 0.8587], ["Zn", 0.5918, 0.8531, 0.6872], ["O", 0.2545, 0.2219, 0.8982], ["O", 0.379, 0.8741, 0.4118], ["Al", 0.1558, 0.1483, 0.5455], ["O", 0.3276, 0.815, 0.6092], ["O", 0.9987, 0.3877, 0.6421], ["O", 0.5254, 0.3115, 0.6751], ["Al", 0.1974, 0.962, 0.7956], ["O", 0.547, 0.0291, 0.4344], ["O", 0.9964, 0.7631, 0.4904], ["O", 0.1302, 0.5404, 0.5869]]}, "structure_after_r2scan": {"lattice_angstrom": [[10.99, 0.0, 0.0], [0.0, 10.99, 0.0], [0.0, 0.0, 34.242]], "sites_fractional": [["Si", 0.979, 0.9711, 0.4004], ["Si", 0.2557, 0.2707, 0.4041], ["Si", 0.9676, 0.4892, 0.4034], ["Si", 0.2698, 0.7618, 0.4048], ["Si", 0.4674, 0.9717, 0.396], ["Si", 0.7818, 0.26, 0.4115], ["Si", 0.4842, 0.4676, 0.4082], ["Si", 0.7661, 0.7726, 0.395], ["Ge", 0.1202, 0.3839, 0.3644], ["Si", 0.3652, 0.129, 0.3626], ["Ge", 0.1249, 0.8626, 0.3633], ["Si", 0.3782, 0.6165, 0.3674], ["Ge", 0.6301, 0.3637, 0.3658], ["Si", 0.88, 0.129, 0.3641], ["Ge", 0.6156, 0.8725, 0.3575], ["Si", 0.871, 0.6235, 0.3598], ["Si", 0.0011, 0.25, 0.3221], ["Ge", 0.2449, 0.9973, 0.3214], ["Si", 0.9992, 0.7458, 0.3206], ["Ge", 0.2514, 0.5039, 0.3221], ["Si", 0.4989, 0.2489, 0.3224], ["Ge", 0.753, 0.006, 0.3211], ["Si", 0.4939, 0.7382, 0.321], ["Ge", 0.7432, 0.4961, 0.3209], ["Si", 0.1236, 0.1264, 0.2808], ["Si", 0.3764, 0.3736, 0.2808], ["Si", 0.1236, 0.6264, 0.2808], ["Si", 0.3764, 0.8736, 0.2808], ["Si", 0.6236, 0.1264, 0.2808], ["Si", 0.8764, 0.3736, 0.2808], ["Si", 0.6236, 0.6264, 0.2808], ["Si", 0.8764, 0.8736, 0.2808], ["Si", 0.9986, 0.0014, 0.2416], ["Si", 0.2514, 0.2486, 0.2416], ["Si", 0.9986, 0.5014, 0.2416], ["Si", 0.2514, 0.7486, 0.2416], ["Si", 0.4986, 0.0014, 0.2416], ["Si", 0.7514, 0.2486, 0.2416], ["Si", 0.4986, 0.5014, 0.2416], ["Si", 0.7514, 0.7486, 0.2416], ["Ge", 0.1236, 0.3736, 0.2015], ["Si", 0.3764, 0.1264, 0.2015], ["Ge", 0.1236, 0.8736, 0.2015], ["Si", 0.3764, 0.6264, 0.2015], ["Ge", 0.6236, 0.3736, 0.2015], ["Si", 0.8764, 0.1264, 0.2015], ["Ge", 0.6236, 0.8736, 0.2015], ["Si", 0.8764, 0.6264, 0.2015], ["Si", 0.9986, 0.2486, 0.1605], ["Ge", 0.2514, 0.0014, 0.1605], ["Si", 0.9986, 0.7486, 0.1605], ["Ge", 0.2514, 0.5014, 0.1605], ["Si", 0.4986, 0.2486, 0.1605], ["Ge", 0.7514, 0.0014, 0.1605], ["Si", 0.4986, 0.7486, 0.1605], ["Ge", 0.7514, 0.5014, 0.1605], ["Si", 0.1236, 0.1264, 0.1204], ["Si", 0.3764, 0.3736, 0.1204], ["Si", 0.1236, 0.6264, 0.1204], ["Si", 0.3764, 0.8736, 0.1204], ["Si", 0.6236, 0.1264, 0.1204], ["Si", 0.8764, 0.3736, 0.1204], ["Si", 0.6236, 0.6264, 0.1204], ["Si", 0.8764, 0.8736, 0.1204], ["Si", 0.0033, 0.0004, 0.0793], ["Si", 0.2527, 0.2479, 0.0789], ["Si", 0.9994, 0.4987, 0.083], ["Si", 0.2537, 0.7494, 0.0794], ["Si", 0.5014, 0.0007, 0.0802], ["Si", 0.7551, 0.2451, 0.0816], ["Si", 0.4952, 0.5051, 0.0805], ["Si", 0.7462, 0.7542, 0.0807], ["Ge", 0.1169, 0.3732, 0.0405], ["Si", 0.3862, 0.1294, 0.0382], ["Ge", 0.1254, 0.872, 0.0377], ["Si", 0.3788, 0.6319, 0.0361], ["Ge", 0.6108, 0.3602, 0.0455], ["Si", 0.884, 0.1263, 0.0382], ["Ge", 0.6083, 0.8622, 0.0368], ["Si", 0.8722, 0.6215, 0.0454], ["Si", 0.9781, 0.276, 0.9978], ["Ge", 0.2886, 0.9735, 0.9986], ["Si", 0.9975, 0.7329, 0.0044], ["Ge", 0.2067, 0.5336, 0.0007], ["Si", 0.5092, 0.2418, 0.993], ["Ge", 0.725, 0.0236, 0.0016], ["Si", 0.4788, 0.7467, 0.9829], ["Ge", 0.7598, 0.4701, 0.0082], ["Zn", 0.3869, 0.6452, 0.6141], ["Al", 0.2989, 0.7141, 0.6994], ["O", 0.1318, 0.2527, 0.5812], ["Zn", 0.0501, 0.1547, 0.6418], ["O", 0.5338, 0.4693, 0.7381], ["Zn", 0.3604, 0.9222, 0.8461], ["O", 0.2959, 0.872, 0.6876], ["Al", 0.7793, 0.7104, 0.8736], ["O", 0.6574, 0.6163, 0.8852], ["Al", 0.4658, 0.3307, 0.7257], ["Zn", 0.1855, 0.2345, 0.7546], ["O", 0.4652, 0.4622, 0.8962], ["Zn", 0.979, 0.6616, 0.5956], ["Zn", 0.1573, 0.8442, 0.5687], ["Zn", 0.2973, 0.1752, 0.5993], ["O", 0.8355, 0.3705, 0.825], ["Al", 0.2913, 0.9361, 0.6391], ["O", 0.3611, 0.5556, 0.8255], ["Al", 0.5198, 0.6042, 0.7101], ["Zn", 0.7596, 0.4934, 0.5546], ["O", 0.5622, 0.2258, 0.7507], ["Al", 0.6992, 0.1577, 0.4823], ["O", 0.4332, 0.0717, 0.8795], ["O", 0.6547, 0.2717, 0.4433], ["O", 0.3842, 0.6753, 0.7426], ["Al", 0.1968, 0.5727, 0.5492], ["O", 0.1697, 0.5783, 0.7803], ["O", 0.4232, 0.0307, 0.6304], ["O", 0.6247, 0.7266, 0.72], ["Zn", 0.713, 0.754, 0.6042], ["Zn", 0.888, 0.8959, 0.9274], ["O", 0.0064, 0.9417, 0.7973], ["O", 0.4171, 0.6493, 0.6706], ["O", 0.0336, 0.0019, 0.4443], ["Al", 0.8809, 0.2412, 0.5438], ["Al", 0.4628, 0.4446, 0.8449], ["Al", 0.4464, 0.1462, 0.538], ["O", 0.1303, 0.5116, 0.5064], ["Al", 0.0433, 0.3816, 0.5959], ["O", 0.2885, 0.1132, 0.5405], ["O", 0.3881, 0.8635, 0.9759], ["O", 0.7381, 0.895, 0.572], ["Zn", 0.0003, 0.6713, 0.7122], ["Al", 0.3563, 0.1288, 0.9214], ["O", 0.3135, 0.3406, 0.7353], ["O", 0.7629, 0.5641, 0.7668], ["Al", 0.5874, 0.3999, 0.6464], ["O", 0.5123, 0.0095, 0.8073], ["O", 0.0903, 0.6375, 0.9818], ["O", 0.5321, 0.0155, 0.5578], ["O", 0.8559, 0.6197, 0.8393], ["O", 0.2553, 0.0443, 0.9517], ["O", 0.7363, 0.0057, 0.9455], ["O", 0.9209, 0.537, 0.6849], ["O", 0.8902, 0.7815, 0.7369], ["Zn", 0.9773, 0.5782, 0.8837], ["Zn", 0.7977, 0.5119, 0.6462], ["Zn", 0.1429, 0.3602, 0.9213], ["Zn", 0.7156, 0.4463, 0.7264], ["Zn", 0.9078, 0.9608, 0.5767], ["O", 0.9137, 0.3868, 0.5638], ["Al", 0.6406, 0.9216, 0.5323], ["Zn", 0.6087, 0.3113, 0.795], ["O", 0.2166, 0.0533, 0.7558], ["O", 0.9269, 0.1751, 0.8566], ["O", 0.7478, 0.2619, 0.5184], ["Zn", 0.6123, 0.9024, 0.9141], ["Zn", 0.6109, 0.0543, 0.7601], ["O", 0.163, 0.6345, 0.7008], ["Al", 0.1145, 0.6612, 0.4815], ["O", 0.1799, 0.2262, 0.4415], ["O", 0.5862, 0.8379, 0.6305], ["Zn", 0.6364, 0.886, 0.4571], ["Al", 0.51, 0.1383, 0.8402], ["O", 0.8677, 0.1396, 0.5836], ["O", 0.8037, 0.6096, 0.5979], ["O", 0.7157, 0.0014, 0.4952], ["Al", 0.7851, 0.1832, 0.6274], ["O", 0.6114, 0.4582, 0.824], ["O", 0.0017, 0.5581, 0.4447], ["O", 0.8394, 0.1711, 0.4487], ["O", 0.1924, 0.0642, 0.6325], ["O", 0.6438, 0.5206, 0.6768], ["O", 0.8097, 0.5132, 0.4988], ["O", 0.0642, 0.994, 0.541], ["O", 0.7282, 0.3375, 0.6291], ["Zn", 0.9742, 0.4437, 0.499], ["Al", 0.3039, 0.6642, 0.7882], ["O", 0.8257, 0.322, 0.7119], ["Zn", 0.1917, 0.4734, 0.8245], ["Zn", 0.1929, 0.478, 0.7331], ["Zn", 0.3469, 0.9883, 0.7281], ["O", 0.4747, 0.3773, 0.9751], ["Al", 0.7475, 0.7162, 0.7528], ["O", 0.8705, 0.3832, 0.4182], ["Al", 0.4668, 0.435, 0.5666], ["Zn", 0.0181, 0.9155, 0.492], ["O", 0.4909, 0.8292, 0.8699], ["O", 0.8886, 0.6988, 0.9111], ["O", 0.8901, 0.1246, 0.6623], ["Al", 0.5657, 0.9848, 0.608], ["Zn", 0.0046, 0.3182, 0.834], ["O", 0.5838, 0.7933, 0.5069], ["Zn", 0.2571, 0.2016, 0.8446], ["O", 0.1829, 0.7195, 0.5296], ["O", 0.8947, 0.8075, 0.9782], ["Zn", 0.8493, 0.6587, 0.4678], ["O", 0.5149, 0.999, 0.7123], ["O", 0.5834, 0.4863, 0.5327], ["O", 0.4307, 0.6381, 0.9497], ["O", 0.0746, 0.3454, 0.7262], ["O", 0.7052, 0.5334, 0.9629], ["Al", 0.9645, 0.3821, 0.6925], ["O", 0.6622, 0.1802, 0.8337], ["O", 0.0474, 0.2441, 0.9563], ["O", 0.5378, 0.5134, 0.4513], ["O", 0.4365, 0.2747, 0.5711], ["O", 0.8648, 0.8772, 0.4082], ["Al", 0.8707, 0.9087, 0.7711], ["O", 0.0822, 0.4495, 0.8731], ["O", 0.7899, 0.0347, 0.7515], ["O", 0.7385, 0.828, 0.7905], ["O", 0.5156, 0.4882, 0.6117], ["O", 0.3861, 0.3469, 0.4205], ["O", 0.741, 0.8662, 0.8743], ["O", 0.7243, 0.3003, 0.9013], ["Zn", 0.0095, 0.0221, 0.8515], ["Zn", 0.0174, 0.179, 0.4552], ["Zn", 0.4834, 0.2003, 0.4421], ["O", 0.999, 0.8269, 0.5976], ["O", 0.5269, 0.1772, 0.4959], ["O", 0.6039, 0.7789, 0.9548], ["O", 0.6529, 0.1764, 0.992], ["Al", 0.7651, 0.5113, 0.8158], ["Al", 0.4047, 0.4788, 0.944], ["Zn", 0.5002, 0.6785, 0.8985], ["Zn", 0.6719, 0.1748, 0.9345], ["O", 0.8722, 0.3717, 0.9858], ["O", 0.2458, 0.4675, 0.9524], ["Zn", 0.6652, 0.4052, 0.4844], ["O", 0.2081, 0.0279, 0.8379], ["O", 0.2683, 0.8213, 0.8], ["O", 0.2154, 0.712, 0.4454], ["O", 0.343, 0.5406, 0.5654], ["Zn", 0.8352, 0.1503, 0.7148], ["Zn", 0.5211, 0.1264, 0.6706], ["Zn", 0.6217, 0.8821, 0.8305], ["O", 0.1597, 0.3, 0.8098], ["O", 0.7142, 0.7317, 0.4389], ["Zn", 0.6608, 0.4602, 0.9129], ["O", 0.0201, 0.9712, 0.904], ["Zn", 0.7666, 0.6944, 0.9587], ["Zn", 0.0981, 0.0969, 0.9304], ["O", 0.483, 0.1688, 0.9487], ["O", 0.4318, 0.2824, 0.8331], ["O", 0.0131, 0.2216, 0.5129], ["O", 0.6543, 0.093, 0.6328], ["Zn", 0.5561, 0.6302, 0.4938], ["Al", 0.7861, 0.2495, 0.8567], ["Zn", 0.5649, 0.8503, 0.6856], ["O", 0.239, 0.2223, 0.9009], ["O", 0.3713, 0.8706, 0.4136], ["Al", 0.1316, 0.1455, 0.5406], ["O", 0.2879, 0.8086, 0.6077], ["O", 0.0106, 0.3368, 0.644], ["O", 0.5002, 0.298, 0.6753], ["Al", 0.1705, 0.9515, 0.7938], ["O", 0.5444, 0.0229, 0.4337], ["O", 0.9795, 0.7506, 0.4893], ["O", 0.0964, 0.5337, 0.589]]}, "definitions": "The barrier for holes is the channel's valence edge less the insulator's, and that for electrons is the insulator's conduction edge less the channel's. By our own rule, the glass's valence edge passes over one filled level for every 20 anions, which in oxides usually puts it 0.2 to 0.7 eV under the highest, and with nitrogen can put it further. Its conduction edge passes over up to as many empty levels that are spread over fewer than ten atoms.", "run_times": ["r²SCAN and HSE06 on the channel's crystal in our DFT code (8 atoms): 120 s on 16 vCPUs (Intel Xeon).", "melt, quench and vibrations of the glass with PET-MAD, 6 runs (132 atoms): 1,769 to 4,527 s each on 4 vCPUs (AMD EPYC, Intel Xeon).", "r²SCAN relaxation of the glass in our DFT code, 6 runs (132 atoms): 262 to 813 s each on 16 vCPUs (Intel Xeon).", "levels of the glass in our DFT code, once with HSE06 and twice with dielectric-dependent PBE0, 6 runs (132 atoms): 365 to 1,210 s each on 16 vCPUs (AMD EPYC, Intel Xeon).", "melt and quench of the insulator on the channel with PET-MAD, 10 runs (258 atoms): 641 to 1,588 s each on 16 vCPUs (AMD EPYC, Intel Xeon).", "r²SCAN relaxation of the stack in our DFT code, 10 runs (258 atoms): 166 to 544 s each on 16 vCPUs (AMD EPYC, Intel Xeon)."]}